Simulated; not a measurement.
{"formula": "Ag3PO4", "space_group": "P-43n", "property": "the band gap as a Kohn–Sham gap plus an explicit derivative discontinuity", "method": {"name": "the GLLB-SC potential, starting from the crystal as relaxed in r²SCAN", "program": "GPAW 26.7.0", "run_in": "GLLB-SC", "in_general": "Kuisma and colleagues' potential (2010) models exact exchange, and jumps when an electron is added. It runs self-consistently on the ground state's structure, in any antiferromagnetic order, without spin–orbit coupling. Against measured gaps (Tran and Blaha's list, 2017), at measured cells, ours err by 0.35 eV without bias for 29 common s–p semiconductors. They average 0.8 eV too high for 19 wide-gap insulators, and 0.9 too low for four copper(I) compounds. GPAW gives the levels and the discontinuity, and our own scripts find the band edges. Any check in JDFTx uses pseudopotentials from an atomic solver of our own, since it can't read GPAW's files."}, "structure": {"cell": {"a": 6.019}, "sites": [["Ag", "6c", 0.25, 0.5, 0], ["P", "2a", 0, 0, 0], ["O", "8e", 0.1488, 0.1488, 0.1488]], "relaxed_in": "r²SCAN", "starting_structure": "a measured one from the Crystallography Open Database"}, "values": {"band_gap_in_GLLB-SC_in_eV": 1.3, "excess_of_the_least_direct_gap_over_the_band_gap_in_GLLB-SC_in_eV": 0.12}, "notes_on_the_results": {"notes": ["Band gap in GLLB-SC, by GPAW, on the structure that r²SCAN gave: 1.30 eV, indirect, from M to Γ. The least direct gap is 1.42 eV, at Γ.", "The Kohn–Sham levels lie 0.88 eV apart, and the derivative discontinuity raises the empty ones by 0.43 eV.", "Band gap in r²SCAN itself, by our DFT code in the ground state: 0.59 eV, indirect, from M to Γ."]}, "run_times": {"this_calculation": ["GPAW, GLLB-SC ground state and band-edge search (16 atoms, 5×5×5 k-mesh): 3.6 min on 16 vCPUs (AMD EPYC)."]}}